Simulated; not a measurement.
{"formula": "Cd5SeS4", "space_group": "R3m", "property": "large polarons", "method": {"name": "r²SCAN+rVV10, by Fröhlich's model and Feynman's solution of it, from the band masses, the Born charges and the vibrations at Γ, with the response to a field in r²SCAN", "program": "dft", "known_error": "In our tests on six simple semiconductors and halides, the electrons' coupling lay within 20% of the value that follows from measurements in five (listed by Devreese, arXiv:cond-mat/0004497) and was half of it in CuCl (whose measured phonon we took from memory), and holes, edges of d or f bands and compounds of Pb, Bi or Po weren't tested."}, "notes": ["Spin–orbit coupling is left out. Where an edge is made of the levels of Se, other than s levels, it can change that carrier's mass severalfold, and the other values change with the mass.", "Masses are in electron masses, at the polar phonons' energy from each band edge, and α is the Fröhlich coupling. The model leaves out short-range forces, which can trap a carrier whatever its α.", "The remaining notes are on the crystal's structure and ground state.", "The gap in r²SCAN+rVV10 is typically 20 to 30% too narrow, by our tests."], "caution": "Some of these results are doubtful; see the notes after them.", "structure": {"cell": {"a": 4.171, "c": 51.133}, "sites": [["Cd", "3a", 0, 0, 0], ["Cd", "3a", 0, 0, 0.1965], ["Cd", "3a", 0, 0, 0.3987], ["Cd", "3a", 0, 0, 0.5955], ["Cd", "3a", 0, 0, 0.7976], ["Se", "3a", 0, 0, 0.6471], ["S", "3a", 0, 0, 0.0494], ["S", "3a", 0, 0, 0.2461], ["S", "3a", 0, 0, 0.4483], ["S", "3a", 0, 0, 0.8472]], "relaxed_in": "r²SCAN+rVV10", "starting_structure": "a calculated one from the Alexandria database"}, "values": {"electron_frohlich_coupling": 0.486, "electron_polaron_binding_meV": 17, "electron_polaron_mass_m_e": 0.15, "hole_frohlich_coupling": 1.38, "hole_polaron_binding_meV": 48, "hole_polaron_mass_m_e": 1.5, "mean_longitudinal_polar_phonon_meV": 34}, "ground_state": {"method": "r²SCAN+rVV10", "program": "dft", "energy_above_hull_meV_per_atom": 7, "magnetic_order": "none"}, "notes_on_the_results": {"notes": ["ε∞ is 5.72 and ε₀ is 9.14, and 1/ε∞ − 1/ε₀, as a mean over directions, is 0.0655. The longitudinal polar modes that screen most lie between 30 and 36 meV.", "Electrons, at Γ: the conductivity mass is 0.14, and α uses ⟨√m⟩² = 0.14. Summed over the polar modes, α is 0.49, and with a mean phonon of 34 meV the length √(ħ/2mω) is 28.3 Å. The polaron is bound by 16.8 meV, and its mass is 0.15.", "Holes, at Γ: the conductivity mass is 1.0, and α uses ⟨√m⟩² = 1.1, over 2 bands. Summed over the polar modes, α is 1.38, and with a mean phonon of 34 meV the length √(ħ/2mω) is 10.0 Å. The polaron is bound by 48.4 meV, and its mass is 1.5. With the band's anisotropy, the coupling adds to the polaron's mass, to first order, as α = 1.92 would in a round band. By direction and band, the masses run from about 0.15 to 25 or more, so one mass stands for them only roughly.", "Each band within 0.12 eV of an edge is calculated out to 0.4 Å⁻¹ from it, and interpolated smoothly between the calculated directions. The conductivity mass is from the carriers' mean squared speed in those bands, by Boltzmann's weights. Their kT is set to two fifths of the phonons' energy, so that a parabolic band's current would be carried at that energy.", "For the coupling and the range of masses, a band is taken as a parabola in each direction, which understates α and the polaron's mass where it flattens further out. Where it doesn't reach the phonons' energy, the parabola is fitted where it comes nearest to that, and is rough. In the coupling, a split-off band counts by its Boltzmann factor at 300 K, or is left out if it's over 0.04 eV away and flat in some direction. A polaron's mass is the conductivity mass times the factor that Feynman's whole solution gives for the ellipsoid that best fits its band.", "With so narrow a calculated gap, ε∞ and a light band's mass can be far off, and the polarons' values with them."]}, "run_times": {"this_property": ["r²SCAN+rVV10 finite-difference Γ-point phonons with their ground state (10 atoms, 121 k-points): 4.8 min on 16 vCPUs (AMD EPYC).", "r²SCAN DFPT permittivity and Born charges with their ground state (10 atoms, 121 k-points, 864-point k-mesh for the field's response in a reduced basis): 13 min on 16 vCPUs (Intel Xeon).", "r²SCAN+rVV10 single point with band energies (10 atoms, 49 k-points, bands at 56 k-points): 24 s on 16 vCPUs (AMD EPYC).", "r²SCAN+rVV10 single point with band energies (10 atoms, 49 k-points, bands at 169 k-points): 3.1 min on 4 vCPUs (Intel Xeon).", "Together these used 5.0 vCPU-hours."]}}